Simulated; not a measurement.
{"material": "amorphous SiO₂/largely crystalline HfO₂ with an oxide layer of 50% Sr and 50% Ta", "family": "dipole layers between amorphous silica and largely crystalline hafnia", "design": {"dopant": "Ta", "codopant": "Sr", "share": 50}, "added_cations_1e14_per_cm2": {"Sr": 3.63, "Ta": 3.63}, "method": "Learned potentials made this structure. NEP89 quenched the two films, and PET-MAD relaxed them, and then, with every mass set to 25 u, melted the middle of the stack at 5000 K, held it at 3200 K for 4.5 ps, cooled it to 1400 K in 9 ps and then to 100 K, and relaxed it. r²SCAN at 500 eV (PAW, Γ point, dipole correction) then relaxed it for up to 12 steps, towards 0.12 eV/Å. Atoms tagged 0 stayed where the potentials put them, and those tagged 2 moved as one body. The undoped stacks' and crystalline oxides' values were calculated beforehand in the DFT code, with the same PAW files. A threshold shift is the vacuum step of a blank, which is the same stack with a layer of HfO₂, less this stack's.", "check_against_measurements": "This method missed its check: for six elements, differences between mean shifts were 0.32 V off, where 0.25 was allowed and predicting no change gives 0.44. That supports a large change's direction, and not its size. The other quantities are unchecked. Measured with Sr alone, in other stacks: the most negative of five caps of unknown dose (Kirsch et al., Applied Physics Letters, 2008), whose shifts were 0.25 to 0.6 V in size (Sivasubramani et al., VLSI Symposium 2007).", "limits": "There is no silicon channel, gate metal or fixed charge, and the layer was put at the interface by hand. The potentials have no explicit long-range electrostatics. PET-MAD's energies favour large dipoles more than r²SCAN's do, so it probably exaggerates differences between layers. The slab's free faces can set its gap. The melt's height is fixed by an assumed volume for each oxide, which the added thickness mostly repeats.", "note": "This is one small glass. Its step scatters from glass to glass by 0.6 to 1.2 V, depending on the layer, so only the mean of many is a prediction. A state's shares are as the DFT code divides it among the atoms, and another division would give other shares.", "zero_of_the_shifts": "The blank only adds HfO₂ to HfO₂, which should shift nothing, yet its vacuum step lies 0.26 ± 0.05 V from that of the stack with no layer, for an unknown cause. So the zero of these shifts is unsure by about that much, and those from the blank were mostly more negative than the measured ones.", "threshold_shift_of_all_cells_V": {"mean": -0.627, "standard_error": 0.074, "cells": 128, "mean_from_the_stack_with_no_layer": -0.362}, "r2SCAN": {"vacuum_step_hafnia_less_silica_eV": -0.876, "slab_gap_eV": 4.192, "highest_filled_state_shares": {"Si": 0.01, "O": 0.95, "Hf": 0.03, "Ta": 0.01, "Sr": 0.0}, "lowest_empty_state_shares": {"Si": 0.0, "O": 0.36, "Hf": 0.1, "Ta": 0.53, "Sr": 0.01}, "threshold_shift_V": -0.371, "largest_force_left_eV_per_angstrom": 0.118, "dopants": {"Sr": {"effective_coordination_number": 5.0, "oxygen_bond_angstrom": 2.575, "share_of_its_oxygens_on_Si": 0.64, "share_of_its_oxygens_on_Hf": 0.43}, "Ta": {"effective_coordination_number": 5.02, "oxygen_bond_angstrom": 1.951, "share_of_its_oxygens_on_Si": 0.25, "share_of_its_oxygens_on_Hf": 0.65}}, "Si_O_Si_bridges": 40, "oxygens_on_one_Si": 16, "O_O_bonds": 0}, "structure_from_the_learned_potentials": {"cell_angstrom": [10.5, 10.5, 29.0], "elements": "Si O O O O O O Si O Si O O Si O Si Si O O O O O O O Si O Si Si Si O Si O O Si O Si O O O Si Si O O O O O O Si Si O O O O O O Si Si O O O O O Si Si O O O O Si O Si O Si Hf O O Hf O O Hf Hf Hf O O Hf O O Hf O O O O O O Hf Hf O O Hf O O O O O O O O Hf O O Hf O O Hf Hf O O Hf O O O O O O Hf O Hf O O O Hf O O O Hf Hf Hf Hf O O O O O Hf Hf Ta O O O O O O Ta Sr Sr Ta O O Ta O Sr O O O O Sr O", "tags": "1110101010101110100110010101011000111110100101100001110011010011010000012111122211122211212122121112111211122212212212112221211112122121212122221111111111111111111111", "positions_angstrom": [[5.106, 4.164, 15.818], [1.974, 10.09, 11.456], [8.536, 0.88, 16.429], [4.388, 4.452, 5.893], [3.545, 5.213, 12.308], [7.135, 4.186, 5.825], [1.863, 4.96, 10.35], [8.097, 5.47, 6.201], [5.28, 5.746, 15.284], [2.338, 1.19, 5.637], [6.245, 1.616, 9.59], [5.652, 2.505, 7.27], [5.321, 7.126, 9.388], [6.83, 6.566, 9.674], [9.596, 2.108, 16.566], [0.326, 8.301, 8.262], [7.698, 9.017, 10.986], [5.387, 7.601, 7.87], [7.51, 8.94, 6.804], [5.381, 0.192, 11.298], [1.828, 2.725, 11.891], [2.685, 3.723, 7.605], [7.8, 0.941, 7.394], [8.742, 4.855, 11.435], [9.202, 10.196, 5.248], [4.803, 1.532, 10.447], [0.176, 9.542, 5.58], [2.971, 5.958, 11.006], [9.549, 5.746, 5.5], [1.088, 3.582, 10.724], [8.924, 6.476, 11.258], [5.148, 8.707, 5.608], [6.307, 1.23, 8.042], [0.181, 9.492, 7.194], [1.422, 8.655, 10.948], [4.978, 3.18, 14.521], [9.427, 8.112, 9.124], [4.1, 6.177, 9.841], [7.334, 5.207, 8.934], [5.132, 10.328, 5.865], [8.129, 4.369, 12.825], [1.743, 5.409, 5.665], [5.978, 4.854, 8.106], [2.278, 7.374, 11.432], [0.517, 6.892, 7.472], [1.052, 2.655, 9.363], [6.725, 8.952, 14.097], [0.481, 6.482, 5.898], [0.49, 7.967, 5.112], [2.345, 2.781, 5.179], [3.814, 0.568, 5.319], [5.146, 8.46, 10.247], [1.492, 8.631, 9.314], [4.719, 2.584, 11.643], [2.765, 4.144, 6.034], [6.256, 7.944, 6.54], [7.827, 4.283, 10.162], [5.622, 8.855, 15.338], [8.501, 5.274, 7.776], [10.033, 1.029, 12.962], [6.557, 0.323, 5.202], [7.849, 10.387, 6.133], [6.059, 9.202, 11.317], [10.351, 8.607, 11.449], [1.267, 0.123, 5.007], [10.108, 3.997, 11.195], [5.297, 0.058, 7.49], [2.272, 2.344, 8.35], [1.971, 1.234, 7.22], [5.749, 4.013, 6.716], [7.004, 6.656, 5.921], [9.011, 8.022, 10.704], [9.983, 2.227, 23.558], [9.883, 0.452, 20.116], [9.066, 3.622, 16.447], [0.422, 5.848, 19.712], [9.851, 4.07, 19.629], [3.585, 3.976, 23.984], [2.142, 7.475, 22.462], [4.733, 5.724, 23.55], [3.187, 3.995, 18.663], [1.895, 9.259, 18.409], [4.843, 6.19, 18.076], [9.981, 5.726, 23.566], [5.983, 5.725, 21.965], [6.025, 0.474, 23.932], [0.59, 2.256, 19.809], [1.862, 3.867, 20.298], [8.833, 7.478, 23.993], [9.772, 6.352, 17.951], [8.836, 0.483, 23.992], [4.323, 2.207, 18.55], [8.834, 3.975, 23.988], [4.732, 9.222, 23.556], [0.457, 9.189, 19.842], [0.732, 9.22, 21.981], [3.7, 3.875, 16.652], [3.451, 3.386, 13.057], [3.398, 7.572, 16.557], [0.776, 3.978, 23.93], [4.564, 7.502, 20.162], [3.43, 0.959, 16.508], [7.16, 7.56, 20.218], [3.26, 9.223, 22.168], [1.802, 7.507, 20.3], [9.574, 9.156, 18.191], [3.135, 7.569, 18.636], [8.512, 2.228, 22.168], [0.776, 0.476, 23.931], [7.398, 7.477, 22.459], [1.826, 2.499, 18.029], [3.584, 7.474, 23.983], [9.984, 9.226, 23.568], [5.83, 5.813, 19.884], [8.511, 9.229, 22.181], [3.257, 5.725, 22.167], [8.19, 3.836, 18.411], [0.739, 2.226, 21.975], [7.127, 3.82, 20.307], [4.613, 0.396, 20.146], [0.731, 5.729, 21.979], [3.263, 2.224, 22.174], [6.026, 3.981, 23.931], [5.756, 2.199, 19.933], [3.585, 0.473, 23.987], [5.741, 9.226, 19.882], [1.92, 0.657, 20.184], [4.638, 4.174, 20.019], [2.076, 5.75, 18.467], [7.399, 0.478, 22.464], [6.447, 3.864, 16.629], [8.51, 5.728, 22.178], [6.024, 7.471, 23.927], [8.41, 0.375, 18.713], [7.396, 3.978, 22.459], [3.264, 0.41, 18.549], [4.732, 2.225, 23.563], [7.142, 0.467, 20.37], [5.986, 2.231, 21.98], [4.475, 9.238, 18.225], [0.775, 7.477, 23.94], [5.986, 9.221, 21.974], [2.147, 3.974, 22.458], [2.148, 0.474, 22.46], [5.197, 7.287, 16.39], [5.854, 8.566, 12.774], [7.197, 0.014, 14.036], [7.951, 7.939, 14.326], [3.561, 1.744, 9.357], [7.179, 7.284, 16.937], [7.131, 2.041, 18.404], [8.349, 7.514, 18.491], [7.795, 1.805, 12.386], [9.554, 9.634, 15.037], [1.318, 0.555, 12.998], [2.678, 1.5, 14.051], [7.12, 9.352, 18.383], [2.314, 2.381, 15.855], [0.474, 1.763, 15.793], [8.005, 5.52, 15.023], [9.763, 7.508, 20.126], [2.215, 3.82, 14.664], [9.756, 2.007, 18.213], [7.477, 5.648, 18.712], [5.954, 1.031, 16.023], [1.187, 9.68, 14.118]]}, "structure_after_r2SCAN": {"cell_angstrom": [10.5, 10.5, 29.0], "elements": "Si O O O O O O Si O Si O O Si O Si Si O O O O O O O Si O Si Si Si O Si O O Si O Si O O O Si Si O O O O O O Si Si O O O O O O Si Si O O O O O Si Si O O O O Si O Si O Si Hf O O Hf O O Hf Hf Hf O O Hf O O Hf O O O O O O Hf Hf O O Hf O O O O O O O O Hf O O Hf O O Hf Hf O O Hf O O O O O O Hf O Hf O O O Hf O O O Hf Hf Hf Hf O O O O O Hf Hf Ta O O O O O O Ta Sr Sr Ta O O Ta O Sr O O O O Sr O", "tags": "1110101010101110100110010101011000111110100101100001110011010011010000012111122211122211212122121112111211122212212212112221211112122121212122221111111111111111111111", "positions_angstrom": [[5.169, 4.59, 15.74], [1.995, 10.202, 11.44], [8.561, 1.37, 16.331], [4.388, 4.452, 5.893], [3.591, 5.344, 12.206], [7.135, 4.186, 5.825], [1.794, 5.085, 10.318], [8.097, 5.47, 6.201], [5.298, 6.166, 15.166], [2.338, 1.19, 5.637], [6.263, 1.655, 9.58], [5.652, 2.505, 7.27], [5.304, 7.146, 9.389], [6.799, 6.561, 9.686], [9.631, 2.582, 16.489], [0.326, 8.301, 8.262], [7.688, 9.089, 10.916], [5.387, 7.601, 7.87], [7.51, 8.94, 6.804], [5.299, 0.222, 11.228], [1.905, 2.864, 11.834], [2.685, 3.723, 7.605], [7.8, 0.941, 7.394], [8.774, 4.963, 11.415], [9.202, 10.196, 5.248], [4.812, 1.594, 10.431], [0.176, 9.542, 5.58], [2.929, 6.072, 10.945], [9.549, 5.746, 5.5], [1.094, 3.67, 10.683], [8.965, 6.572, 11.223], [5.148, 8.707, 5.608], [6.307, 1.23, 8.042], [0.181, 9.492, 7.194], [1.42, 8.774, 10.939], [5.054, 3.533, 14.493], [9.421, 8.145, 9.1], [4.023, 6.249, 9.748], [7.329, 5.222, 8.934], [5.132, 10.328, 5.865], [8.158, 4.557, 12.825], [1.743, 5.409, 5.665], [5.978, 4.854, 8.106], [2.253, 7.476, 11.428], [0.517, 6.892, 7.472], [1.046, 2.702, 9.349], [6.807, 9.289, 14.04], [0.481, 6.482, 5.898], [0.49, 7.967, 5.112], [2.345, 2.781, 5.179], [3.814, 0.568, 5.319], [5.145, 8.451, 10.288], [1.482, 8.684, 9.306], [4.791, 2.669, 11.611], [2.765, 4.144, 6.034], [6.256, 7.944, 6.54], [7.848, 4.328, 10.175], [5.718, 9.28, 15.289], [8.501, 5.274, 7.776], [10.148, 1.227, 12.944], [6.557, 0.323, 5.202], [7.849, 10.387, 6.133], [6.057, 9.278, 11.288], [10.342, 8.746, 11.421], [1.267, 0.123, 5.007], [10.102, 4.026, 11.194], [5.297, 0.058, 7.49], [2.272, 2.344, 8.35], [1.971, 1.234, 7.22], [5.749, 4.013, 6.716], [7.004, 6.656, 5.921], [9.02, 8.121, 10.679], [10.019, 2.758, 23.485], [9.919, 0.97, 20.051], [9.14, 4.11, 16.371], [0.468, 6.365, 19.634], [9.898, 4.577, 19.542], [3.621, 4.506, 23.912], [2.178, 8.005, 22.39], [4.769, 6.255, 23.478], [3.232, 4.526, 18.583], [1.935, 9.779, 18.362], [4.897, 6.672, 18.0], [10.017, 6.257, 23.494], [6.019, 6.256, 21.893], [6.061, 1.005, 23.859], [0.625, 2.776, 19.735], [1.909, 4.382, 20.213], [8.869, 8.008, 23.92], [9.829, 6.865, 17.886], [8.872, 1.014, 23.92], [4.331, 2.73, 18.521], [8.87, 4.506, 23.915], [4.768, 9.752, 23.484], [0.483, 9.7, 19.782], [0.768, 9.75, 21.908], [3.756, 4.345, 16.566], [3.543, 3.553, 13.003], [3.458, 8.058, 16.48], [0.812, 4.508, 23.858], [4.613, 8.013, 20.079], [3.498, 1.419, 16.478], [7.208, 8.1, 20.135], [3.296, 9.754, 22.096], [1.843, 8.026, 20.223], [9.61, 9.663, 18.137], [3.177, 8.095, 18.558], [8.548, 2.758, 22.096], [0.812, 1.007, 23.858], [7.434, 8.007, 22.386], [1.854, 3.033, 17.921], [3.62, 8.005, 23.911], [10.019, 9.756, 23.495], [5.878, 6.328, 19.819], [8.547, 9.759, 22.109], [3.293, 6.256, 22.095], [8.224, 4.349, 18.33], [0.775, 2.756, 21.903], [7.164, 4.336, 20.232], [4.657, 0.914, 20.096], [0.767, 6.26, 21.906], [3.299, 2.754, 22.102], [6.062, 4.512, 23.858], [5.794, 2.725, 19.865], [3.621, 1.003, 23.914], [5.788, 9.748, 19.806], [1.957, 1.192, 20.12], [4.677, 4.708, 19.944], [2.125, 6.275, 18.391], [7.435, 1.008, 22.392], [6.517, 4.392, 16.571], [8.546, 6.258, 22.105], [6.06, 8.002, 23.854], [8.444, 0.888, 18.65], [7.432, 4.508, 22.386], [3.312, 0.917, 18.524], [4.767, 2.755, 23.491], [7.183, 0.981, 20.295], [6.021, 2.762, 21.908], [4.507, 9.764, 18.174], [0.811, 8.008, 23.868], [6.022, 9.751, 21.901], [2.183, 4.505, 22.386], [2.184, 1.004, 22.387], [5.236, 7.69, 16.304], [5.92, 8.743, 12.787], [7.242, 0.349, 13.893], [8.064, 8.323, 14.286], [3.558, 1.787, 9.353], [7.216, 7.744, 16.88], [7.17, 2.559, 18.34], [8.386, 8.019, 18.414], [7.932, 2.065, 12.306], [9.625, 10.051, 15.008], [1.433, 0.77, 12.964], [2.744, 1.784, 14.033], [7.149, 9.877, 18.28], [2.355, 2.803, 15.835], [0.512, 2.192, 15.742], [8.082, 5.902, 14.918], [9.804, 8.01, 20.07], [2.291, 4.146, 14.546], [9.8, 2.49, 18.131], [7.546, 6.16, 18.692], [5.99, 1.356, 15.921], [1.294, 9.956, 14.151]]}, "run_times": ["melt and quench of 2 cells with the learned potential PET-MAD, 64 runs (166 atoms): 3,141 to 6,192 s each on 4 vCPUs (AMD EPYC).", "r²SCAN relaxation, 128 runs (166 atoms): 117 to 1,399 s each on 16 vCPUs (AMD EPYC, Intel Xeon).", "HSE06 single point, 4 runs (166 atoms): 472 to 750 s each on 16 vCPUs (AMD EPYC, Intel Xeon)."]}